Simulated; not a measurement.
{"formula": "Ba4AgAuO", "space_group": "Cmcm", "property": "electric field gradients and quadrupole couplings", "method": {"name": "r²SCAN", "program": "dft", "known_error": "These runs use's own PAW data, which differ from the ground state's."}, "notes": ["The gradients are for atoms at rest. Vzz is the tensor's principal value of largest size. A coupling is the size of eQVzz/h, for the isotope's tabulated quadrupole moment Q (Stone, IAEA, INDC(NDS)-0833, 2021). A site's number counts its element's sites in the structure's order.", "Spin–orbit coupling is left out, which can move the gradients at and beside Au. In our tests it moved some heavy elements' by next to nothing, and Bi's in Bi₂Se₃ by over half.", "At Ba1, Ba2, Ba3, Ag and O, a coarser mesh of k-points may change the gradient by up to a quarter, or by 0.04 × 10²¹ V/m² where it is small."], "caution": "Some of these results are doubtful; see the notes after them.", "structure": {"cell": {"a": 7.424, "b": 17.789, "c": 7.411}, "sites": [["Ba", "4c", 0, 0.061, 0.25], ["Ba", "4c", 0, 0.42, 0.25], ["Ba", "8d", 0.25, 0.25, 0], ["Ag", "4c", 0, 0.616, 0.25], ["Au", "4c", 0, 0.8783, 0.25], ["O", "4c", 0, 0.2748, 0.25]], "relaxed_in": "r²SCAN", "starting_structure": "a calculated one from the Alexandria database"}, "values": {"sites": {"Ba1": {"Vzz_1e21_V_per_m2": 5.48, "asymmetry": 0.12, "isotope": "137Ba", "quadrupole_coupling_size_MHz": 31.3, "highest_NQR_line_MHz": 15.7}, "Ba2": {"Vzz_1e21_V_per_m2": -12.2, "asymmetry": 0.01, "isotope": "137Ba", "quadrupole_coupling_size_MHz": 69.8, "highest_NQR_line_MHz": 34.9}, "Ba3": {"Vzz_1e21_V_per_m2": -23.2, "asymmetry": 0.28, "isotope": "137Ba", "quadrupole_coupling_size_MHz": 132, "highest_NQR_line_MHz": 67.0}, "Ag": {"Vzz_1e21_V_per_m2": -4.3, "asymmetry": 0.54}, "Au": {"Vzz_1e21_V_per_m2": 13.6, "asymmetry": 0.98, "isotope": "197Au", "quadrupole_coupling_size_MHz": 179, "highest_NQR_line_MHz": 103}, "O": {"Vzz_1e21_V_per_m2": 2.43, "asymmetry": 0.08, "isotope": "17O", "quadrupole_coupling_size_MHz": 1.51, "highest_NQR_line_MHz": 0.451}}}, "ground_state": {"method": "r²SCAN", "program": "dft", "energy_above_hull_meV_per_atom": 51, "magnetic_order": "none"}, "notes_on_the_results": {"notes": ["By Löwdin's projections in the DFT code, Au's d orbitals hold 9.72 electrons, and dxy + dx²−y² − (dxz + dyz)/2 − dz² is +0.02, with z along the axis of Vzz. These counts move charge from anions to cations, so they compare only between sites with like neighbours, and to about 0.03 electron. A positive imbalance makes Vzz more positive, but uneven p orbitals, which aren't counted, often outweigh it.", "The gradient at Au is less sure than the known error says. Those of linear gold(I) were 11 to 38% too small, and those of square-planar gold(III) up to 1.9 mm/s off, most of all where the measured one is near zero.", "Where the asymmetry is near 1, Vzz's sign and axis say little."]}, "run_times": {"this_property": ["r²SCAN single point with electric field gradients (14 atoms, 420 k-points): 2.8 min on 4 vCPUs (Intel Xeon).", "r²SCAN single point with electric field gradients on a coarser k-mesh as a check (14 atoms, 200 k-points): 20 s on 4 vCPUs (AMD EPYC).", "r²SCAN single point (14 atoms, 200 k-points): 25 s on 16 vCPUs (AMD EPYC).", "Together these used 19 vCPU-minutes."]}}